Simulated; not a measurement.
{"formula": "PbNb3S6", "space_group": "P6_3/mcm", "property": "vacancy", "of": {"defect": "Pb vacancy", "charge": 0}, "method": {"name": "r²SCAN supercell, relaxed in a fixed cell", "program": "dft", "known_error": "In 25 pure metals the vacancy's energy was 0.3 eV from the measured one on average and up to 1.1 eV off; no alloy or metallic compound was checked, and of magnetic compounds only two oxides, whose O vacancies were 0.3 and 0.9 eV too high."}, "notes": ["It is in a supercell of 60 atoms that repeats every 10.1 Å.", "In the compound the chemical potential of Pb is at most its element's, and wherever it is lower, the vacancy costs less by as much.", "The values leave out spin–orbit coupling."], "structure": {"cell": {"a": 5.842, "c": 14.881}, "sites": [["Pb", "2b", 0, 0, 0], ["Nb", "2a", 0, 0, 0.25], ["Nb", "4c", "1/3", "2/3", 0.25], ["S", "12k", 0.3359, 0, 0.1462]], "relaxed_in": "r²SCAN", "starting_structure": "a calculated one from the Materials Project"}, "values": {"formation_energy_with_its_atom_put_in_its_element_eV": 1.44, "the_same_with_no_atom_moved_eV": 1.5, "element_as": "fcc Pb (space group Fm-3m)", "change_of_net_moment_muB": 0.0}, "ground_state": {"method": "r²SCAN", "program": "dft", "energy_above_hull_meV_per_atom": 0, "magnetic_order": "none"}, "notes_on_the_results": {"notes": ["Relaxing moves the nearest atoms: 6 S by 0.01 Å inwards.", "A learned potential (PET-OMat) gave DFT its first guess, and found no other low minimum by pushing the atoms around this vacancy."]}, "run_times": {"this_property": ["The learned potential PET-OMat, relaxations of a supercell with a vacancy (59 atoms, 1 defect position): 32 s on 16 vCPUs (AMD EPYC).", "r²SCAN relaxation in a fixed cell, 2 runs (18 k-points, 4 steps): 18 s (60 atoms) and 23 s (59 atoms) on 16 vCPUs (Intel Xeon).", "r²SCAN single point, 5 runs: from 16 s (20 atoms, 432 k-points) to 61 s (59 atoms, 144 k-points) on 16 vCPUs (Intel Xeon), summing to 2.9 min.", "r²SCAN single point (20 atoms, 54 k-points): 15 s on 4 vCPUs (Intel Xeon).", "Together these used 67 vCPU-minutes.", "Its runs, timed or not, include those on the perfect crystal, but not any shared ones behind its element's energy."]}}